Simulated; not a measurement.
{"formula": "SrSnVO5", "space_group": "C2/c", "property": "lattice thermal conductivity", "of": {"temperature_K": 300}, "method": {"name": "the phonons' Boltzmann equation by relaxation times, with three-phonon and isotope scattering but none by spins, and wave-like tunnelling between branches, on forces from r²SCAN+U", "program": "The DFT code and phono3py 4.13, with our own scripts for the force constants", "known_error": "In our tests near 300 K, some in PBEsol, crystals that were too anharmonic for this method or had imaginary modes came out at 0.3 to 4 times the measured value."}, "notes": ["The crystal is taken as perfectly ordered, and any mixing of its elements on one kind of site, as in a solid solution, would usually lower the conductivity, and greatly if their masses differ widely.", "The forces are those of the antiferromagnetic state that was calculated, at 0 K. Heat that the spins carry is left out, and so is their scattering of phonons. That scattering would lower the lattice's part, above all where the spins are disordered. In our test at 300 K, MnF₂, MnO and MnTe, and NiO and Fe₂O₃ with a U, came out at 0.7 to 1.4 times their measured conductivities, but Cr₂O₃ at 3.4 times.", "Wavevectors q are in the reciprocal axes of the conventional cell.", "The values leave out spin–orbit coupling.", "The remaining notes are on the crystal's structure and ground state.", "r²SCAN+U can choose the wrong magnetic order, or give one to a crystal that really has none.", "A U can give moments to a compound with one d electron that really has none, as it does the metal SrVO₃, and VO₂, whose ions really pair."], "caution": "Some of these results are doubtful; see the notes after them.", "structure": {"cell": {"a": 6.817, "b": 9.485, "c": 7.347, "beta": 111.8}, "sites": [["Sr", "4e", 0, 0.332, 0.25], ["Sn", "4a", 0, 0, 0], ["V", "4e", 0, 0.6808, 0.25], ["O", "4e", 0, 0.0769, 0.25], ["O", "8f", 0.1003, 0.2029, 0.6107], ["O", "8f", 0.1787, 0.4372, 0.9215]], "relaxed_in": "r²SCAN+U (U = 1 eV on V)", "starting_structure": "a calculated one from the Alexandria database"}, "values": {"conductivity_W_per_m_K": null}, "ground_state": {"method": "r²SCAN+U", "program": "dft", "energy_above_hull_meV_per_atom": 54, "magnetic_order": "antiferromagnetic"}, "notes_on_the_results": {"notes": ["Those differ slightly, which adds to the error of any difference between the runs, and can by itself fail a check.", "The conductivity isn't settled, since the fitted force constants give imaginary phonons, among them a long sound wave of 6i cm⁻¹ at q = (0, 1/5, 0) (in the Brillouin zone of C2/c), moving the atoms mostly along c, with 34% of its kinetic energy on Sr, 31% on Sn, 22% on O and 13% on V, which may be the fit's error or a real instability.", "With the imaginary modes simply left out, phono3py gives 4.1 W/(m K) at 300 K, as a mean over directions, with principal values from 3.2 to 5.3. That is by relaxation times and tunnelling, and without four-phonon scattering. It may be far off, and counts as no value. In our test in DFT, five real crystals with modes of up to 110i cm⁻¹ came out at 0.3 to 1.9 times their measured conductivities.", "Its harmonic spectrum, by frozen waves, leaves it unsettled whether any mode is imaginary. The lowest came out at 9i cm⁻¹ at q = (0, 2/5, 0)."]}, "run_times": {"this_property": ["Drawing of randomly displaced supercells: 2 s on 4 vCPUs (AMD EPYC).", "r²SCAN+U single point, 89 runs (spin-polarised): from 18 s (48 atoms, 2×2×2 k-mesh) to 1.9 min (80 atoms, 9 k-points) on 16 vCPUs (AMD EPYC), summing to 73 min.", "r²SCAN+U single point (80 atoms, 2×2×2 k-mesh, spin-polarised): 4.0 min on 16 vCPUs (AMD EPYC).", "PBEsol+U single point, 4 runs (16 atoms, spin-polarised): from 10 s (24 k-points, light settings) to 20 s (45 k-points) on 4 vCPUs (AMD EPYC), summing to 59 s.", "PBEsol+U single point (16 atoms, 175 k-points, spin-polarised): 16 s on 16 vCPUs (AMD EPYC).", "PBEsol+U search for the lowest filling of the orbitals, 2 runs (16 atoms, 18 k-points, spin-polarised, light settings): 17 to 24 s each on 4 vCPUs (AMD EPYC).", "PBEsol+U relaxation (16 atoms, 45 k-points, spin-polarised, 6 steps): 15 s on 16 vCPUs (AMD EPYC).", "PBEsol+U single point with band energies, 3 runs (16 atoms, 175 k-points, spin-polarised): from 15 s (bands at 32 k-points) to 31 s (bands at 120 k-points) on 16 vCPUs (AMD EPYC), summing to 64 s.", "PBEsol+U DFPT permittivity and Born charges with their ground state (16 atoms, 96 k-points, further k-points of its own for the field's response, spin-polarised): 58 s on 16 vCPUs (AMD EPYC).", "phono3py, harmonic phonons, after a fit of force constants to given forces (16 atoms, 490 q-points): 87 s on 16 vCPUs (AMD EPYC).", "phono3py, phonon Boltzmann transport by relaxation times with three-phonon scattering, after a fit of force constants to given forces (16 atoms, 490 q-points): 4.3 min on 16 vCPUs (AMD EPYC).", "Together these used 23 vCPU-hours."]}}